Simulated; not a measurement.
{"formula": "RbSrInO3", "space_group": "Cmcm", "property": "relaxed structure and formation energy", "method": {"name": "r²SCAN", "program": "dft", "known_error": "On oxides and halides in our tests, it missed measured formation enthalpies by 0.07 eV per atom and volumes by 1% on average. Its competing phases and elements may have used any of our builds. Put on one zero, their energies agreed within 0.13 meV per atom in nine of ten, but about one magnetic run in fifty ended in another state."}, "notes": ["A learned potential took the relaxation's first steps, and DFT finished it. No distortion of lower symmetry was looked for, except any that an order of spins or orbitals brings, so the crystal may be unstable against one.", "The hull is built from a list of measured and predicted phases of these elements, in the same method. Most of those were relaxed by a learned potential and then loosely by DFT, which in a few left the potential's cell as it was.", "A label such as O1 counts that element's sites, in the structure's order.", "The formation energy is relative to bcc Rb, fcc Sr (ferromagnetic in r²SCAN, unlike the real metal; the moments lower that metal by about 8 meV per Sr atom), tetragonal In and O₂ molecules.", "Our list of phases has no other structure of this formula, so none was compared.", "The gap in r²SCAN is typically 20 to 30% too narrow, by our tests."], "structure": {"cell": {"a": 6.127, "b": 12.165, "c": 6.038}, "sites": [["Rb", "4c", 0, 0.2448, 0.25], ["Sr", "4c", 0, 0.5814, 0.25], ["In", "4c", 0, 0.9417, 0.25], ["O", "4c", 0, 0.7736, 0.25], ["O", "8e", 0.2289, 0, 0]], "relaxed_in": "r²SCAN", "before_relaxation": {"source": "a calculated one, made by putting other elements into a structure from the Materials Project or the Crystallography Open Database and relaxing it with the learned potential PET-OMat", "space_group": "Cmcm", "cell": {"a": 6.212, "b": 12.252, "c": 6.128}, "sites": [["Rb", "4c", 0, 0.2414, 0.25], ["Sr", "4c", 0, 0.5797, 0.25], ["In", "4c", 0, 0.9403, 0.25], ["O", "4c", 0, 0.7713, 0.25], ["O", "8e", 0.2289, 0, 0]]}}, "values": {"formation_energy_eV_per_atom": -2.115, "energy_above_hull_meV_per_atom": 35, "cohesive_energy_eV_per_atom": 4.36, "band_gap_eV": 2.68, "gap_is_direct": false, "least_direct_gap_eV": 2.73, "density_g_per_cm3": 4.96, "volume_Å3_per_atom": 18.75, "magnetic_order": "none", "dimensions_of_bonding": 3, "is_polar": false, "nearest_neighbours_Å": {"In–O": 2.05, "Sr–O": 2.34, "Rb–O": 3.03}, "neighbours": {"Rb": "8 O (2 at 3.03, 2 at 3.08 and 4 at 3.62 Å) [4 more O at 3.83 Å]", "Sr": "5 O (1 at 2.34 and 4 at 2.45 Å) [SrO₅ square pyramid]", "In": "5 O (1 at 2.05 and 4 at 2.18 Å) [InO₅ square pyramid]", "O1": "1 In at 2.05 Å, 1 Sr at 2.34 Å and 4 Rb (2 at 3.03 and 2 at 3.08 Å)", "O2": "2 In at 2.18 Å (100° apart), 2 Sr at 2.45 Å and 2 Rb at 3.62 Å"}, "shortest_distances_of_other_pairs_Å": {"In–In": 3.34, "Sr–In": 3.5, "Sr–Sr": 3.61, "Rb–Sr": 3.65, "Rb–In": 3.69}, "lowest_mixture_of_other_formulas": [{"formula": "RbInO2", "space_group": "R-3m", "share_of_atoms": 0.667, "formation_energy_eV_per_atom": -1.737, "structure_is_by_analogy": true}, {"formula": "SrO", "space_group": "Fm-3m", "share_of_atoms": 0.333, "formation_energy_eV_per_atom": -2.976, "structure_is_from": "the Materials Project"}], "energy_above_that_mixture_meV_per_atom": 35}, "notes_on_the_results": {"notes": ["Through its 5 O, Sr shares edges with 2 Sr and 2 In, and corners with 5 In. Through its 5 O, In shares edges with 2 Sr and 2 In, and corners with 5 Sr. That count leaves out Rb.", "No moments survive from a start with parallel spins.", "The band gap is indirect, from a point near k = (0.33, 0, 0) to Γ. The least direct gap lies at Γ. Here k is in the reciprocal axes of the conventional cell."]}, "run_times": {"relaxation_and_ground_state": ["The learned potential PET-MAD, first guess at the structure, which DFT may not use (12 atoms): 13 s on 4 vCPUs (Intel Xeon).", "r²SCAN single point, 2 runs (12 atoms): 8 s (162 k-points) and 22 s (48 k-points, spin-polarised) on 4 vCPUs.", "r²SCAN relaxation (12 atoms, 48 k-points, 4 steps): 12 s on 4 vCPUs (Intel Xeon 6975P-C).", "r²SCAN single point with band energies, 2 runs (12 atoms, 48 k-points): 11 s (bands at 17 k-points) and 15 s (bands at 59 k-points) on 4 vCPUs (Intel Xeon).", "Together these used 5.4 vCPU-minutes."]}}